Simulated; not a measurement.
{"formula": "BaBiO(BO3)", "space_group": "Pnma", "property": "quasiparticle band gap", "method": {"name": "G₀W₀ from r²SCAN, without phonons or spin–orbit coupling, but for the values that name the coupling", "program": "dft", "known_error": "In our tests on nine simple compounds of Tl, Pb or Bi, G₀W₀ from r²SCAN was 0.3 eV too wide on average with spin–orbit coupling."}, "notes": ["For the gap with spin–orbit coupling, each band edge is moved as the coupling moves it in r²SCAN.", "Excitons absorb light below this gap: by some tens of meV in a covalent semiconductor, by up to several tenths of an eV in an oxide, and by 1 to 4 eV where molecular ions or separate groups, such as NO₂⁻ or VO₄³⁻, hold them.", "The DFT code gives the quasiparticle levels, and our own scripts extrapolate them in plane waves and k-points and interpolate them onto a denser mesh of k-points.", "Coordinates of k are in the reciprocal axes of the conventional cell."], "caution": "Some of these results are doubtful; see the notes after them.", "values": {"band_gap_eV": 5.72, "gap_type": "indirect, but nearly direct", "valence_top_at": "Γ", "conduction_bottom_at": "near k = (0.33, 0, 0)", "least_direct_gap_eV": 5.75, "least_direct_gap_at": "near k = (0.3, 0, 0)", "numerical_error_eV": 0.09, "quasiparticle_weight_at_valence_top": 0.76, "quasiparticle_weight_at_conduction_bottom": 0.83, "gap_between_the_same_states_in_r²SCAN_eV": 4.16, "gap_between_the_same_states_with_bare_exchange_eV": 13.0, "band_gap_with_spin_orbit_eV": 5.49, "valence_top_with_spin_orbit_at": "zone-boundary point k = (0, 0.5, 0)", "least_direct_gap_with_spin_orbit_eV": 5.54}, "structure": {"cell": {"a": 8.648, "b": 5.15, "c": 9.715}, "sites": [["Ba", "4c", 0.0069, 0.25, 0.184], ["Bi", "4c", 0.1936, 0.25, 0.562], ["B", "4c", 0.2987, 0.25, 0.9429], ["O", "4c", 0.311, 0.25, 0.0853], ["O", "4c", 0.4241, 0.25, 0.5839], ["O", "8d", 0.2066, 0.5141, 0.3771]], "relaxed_in": "r²SCAN", "starting_structure": "a calculated one from the Materials Project"}, "ground_state": {"method": "r²SCAN", "program": "dft", "energy_above_hull_meV_per_atom": 0, "band_gap_eV": 4.16, "band_gap_with_spin_orbit_eV": 3.94, "magnetic_order": "none"}, "notes_on_the_results": {"notes": ["At their nearest, the two edges' k-points lie 0.24 Å⁻¹ apart.", "Other k-points, in another valley or along a flat band, lie so near an edge in energy that whether the gap is direct is too close to tell. Taken at face value, the valence band is about as high at a point near k = (0, 0.25, 0) as at Γ.", "On 16 k-points, with the screening and the empty bands cut off at 100 eV, G₀W₀'s gap is an unconverged 5.28 eV. Extrapolating the mesh, from 8 and 16 points, changes that by −0.01 eV. Extrapolating the basis, by runs with harder PAW files and cutoffs of up to 260 eV on a coarser mesh, and by a remainder that is fitted to higher cutoffs in small cells, changes it by +0.45 eV. An edge lies between the mesh's points, where the correction is interpolated. The numerical error is about ±0.09 eV, mostly from the basis."]}, "run_times": {"this_property": ["G₀W₀@r²SCAN quasiparticle energies with their ground state, 3 runs (28 atoms): from 39 s (8 k-points, 1,086 bands, 100 eV screening cutoff) to 2.2 min (16 k-points, 1,086 bands, 100 eV screening cutoff) on 16 vCPUs (Intel Xeon), summing to 3.9 min.", "G₀W₀@r²SCAN quasiparticle energies with their ground state, 2 runs (28 atoms, 2 k-points): 51 s (1,086 bands, 100 eV screening cutoff) and 87 s (1,177 bands, 105 eV screening cutoff) on 4 vCPUs (Intel Xeon).", "G₀W₀@r²SCAN quasiparticle energies with their ground state (28 atoms, 2 k-points, 4,239 bands, 260 eV screening cutoff): 2.5 min on 60 vCPUs (Intel Xeon).", "r²SCAN+SOC single point with band energies (28 atoms, 24 k-points, with a search for the band edges over many further k-points): 46 s on 16 vCPUs (Intel Xeon).", "r²SCAN single point with band energies (28 atoms, 24 k-points, bands at 3 k-points): 21 s on 4 vCPUs (Intel Xeon).", "Together these used 3.9 vCPU-hours."]}}